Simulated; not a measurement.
{"formula": "BaRh2F12", "space_group": "P-1", "property": "refractive index and optical absorption", "method": {"name": "r²SCAN+rVV10 by independent particles, moved to HSE06's gap, without excitons, local fields, phonons or spin–orbit coupling", "program": "dft", "known_error": "We have no test on magnets, and in our tests on 54 other crystals with direct gaps over 1.2 eV, it missed the refractive index measured below the gap by 3% on average."}, "notes": ["The onsets share the error of HSE06's gap. In our one test on a magnet of a 4d or 5d metal HSE06's gap was about 2 eV wider than the measured one, and in 44 magnetic insulators of 3d metals it missed by 0.7 eV on average.", "The remaining notes are on the crystal's structure and ground state.", "Without a U, the gap in r²SCAN+rVV10 of a compound with moments on an open d shell can be several times too narrow.", "r²SCAN+rVV10 can choose the wrong magnetic order, or give one to a crystal that really has none."], "caution": "Some of these results are doubtful; see the notes after them.", "values": {"refractive_index_at_long_wavelengths": 1.99, "electronic_permittivity": 3.96, "refractive_index_at_589_nm": 3.12, "refractive_index_at_589_nm_by_polarisation": {"at 40° from c": 2.79, "at 45° from a": 3.33, "at 31° from b": 3.29}, "birefringence_at_long_wavelengths": 0.121, "birefringence_at_589_nm": 0.536, "abbe_number": null, "onset_of_direct_absorption_at_1_per_μm_eV": 2.03, "onset_above_band_gap_eV": 0.02, "onset_of_direct_absorption_at_10_per_μm_eV": 2.04, "direct_absorption_at_589_nm_per_μm": 25, "efficiency_of_an_ideal_solar_cell_0.5_μm_thick_by_direct_absorption_percent": 15.2}, "structure": {"cell": {"a": 4.837, "b": 4.894, "c": 8.733, "alpha": 92.15, "beta": 101.95, "gamma": 97.28}, "sites": [["Ba", "1a", 0, 0, 0], ["Rh", "2i", 0.3125, 0.3946, 0.7238], ["F", "2i", 0.0444, 0.8254, 0.3061], ["F", "2i", 0.1541, 0.6783, 0.6216], ["F", "2i", 0.2242, 0.5344, 0.9108], ["F", "2i", 0.3326, 0.3762, 0.225], ["F", "2i", 0.3949, 0.2375, 0.5521], ["F", "2i", 0.4629, 0.1116, 0.8507]], "relaxed_in": "r²SCAN+rVV10", "starting_structure": "a calculated one from the Open Quantum Materials Database"}, "ground_state": {"method": "r²SCAN+rVV10", "program": "dft", "energy_above_hull_meV_per_atom": 0, "magnetic_order": "antiferromagnetic", "kind_of_order_is_decided_in_this_method": false}, "notes_on_the_results": {"notes": ["Every transition is moved up by 1.71 eV, which makes the least direct gap 2.03 eV, as in HSE06. That is also its band gap, to within 0.02 eV.", "The transition across r²SCAN+rVV10's least direct gap is weak: its Kane energy 2|p|²/m is 0.01 eV, as a mean over polarisations. No transition at that point up to 3.0 eV higher has a mean Kane energy of 1 eV. But absorption is strong just above that gap, so the transition across the least direct gap doesn't describe the edge.", "The polarisations' onsets lie close together: their spread, from where one reaches 1 per μm to where all do, is 0.02 eV.", "Up to 9 eV, the mean ε₂, smoothed by 0.1 eV, has 5 peaks, of which the lowest in energy and the most prominent are 6.5 at 2.2 eV, 0.25 at 3.3 eV, 3.8 at 4.6 eV and 5.4 at 7.9 eV.", "Light of 589 nm lies above the direct gap, so the index there is the real part of a complex one, which we haven't tested and which can change fast with the wavelength. The mean index doesn't rise from 656 nm to 486, where it is 2.50 and 1.47, so it has no Abbe number.", "Sunlight (AM1.5G) offers 14.2 mA/cm² above the band gap of 2.02 eV, of which a film 500 nm thick on a mirror, with no reflection at its front, absorbs 9.7. With only the radiative loss of a perfect absorber with that gap, a film's efficiency would be 15.2%. That is as uncertain as the absorption near the edge.", "The shift exceeds the gap that it corrects, so the strength of the absorption near the edge is uncertain. Where that absorption is strong, the index is uncertain too, even at long wavelengths. In a magnet one shift for all transitions is crude, and those within an ion's own shell, which colour many such crystals, are missing. Local fields would lower the index and the absorption most for light polarised perpendicular to its layers. In our tests on four layered semiconductors, that index less the one within the layers was 0.2 to 0.6 too high, so a large birefringence may be half the real one, and a small one many times too small or of the wrong sign.", "The remaining notes are on the crystal's structure and ground state.", "The crystal's relaxation began in space group P1 with 15 atoms in the primitive cell, and ended within 0.03 Å of the higher symmetry of space group P-1.", "The magnetic order is undecided, since the lowest states are too close to rank with confidence.", "The ground state leaves out spin–orbit coupling, which is strong on Rh, and can change or remove the moments, and with them the order and any gap."]}, "run_times": {"this_property": ["HSE06 single point with band energies (30 atoms, 30 k-points, bands at 10 k-points, spin-polarised): 2.3 min on 32 vCPUs (AMD EPYC).", "r²SCAN+rVV10 single point with independent-particle optics (30 atoms, 96 k-points, 24-point k-mesh for the optics, 245 bands, k·p interpolation between the k-points, spin-polarised): 2.3 min on 16 vCPUs (AMD EPYC).", "r²SCAN+rVV10 single point with independent-particle optics (30 atoms, 96 k-points, 1 k-point for the optics, 65 empty bands, spin-polarised): 3.5 min on 16 vCPUs (AMD EPYC).", "Together these used 2.8 vCPU-hours."]}}